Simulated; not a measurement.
{"formula": "In2TiF8", "space_group": "C2/m", "property": "effective masses", "method": {"name": "r²SCAN+U+rVV10 without spin–orbit coupling or phonons, as the bare bands' conductivity masses, averaged over each edge's carriers at 300 K", "program": "The DFT code and BoltzTraP2 26.3.1", "known_error": "We have no test on the edges of a gap that may lie between d levels, whose masses depend strongly on the functional and the U."}, "notes": ["A carrier's mass is the harmonic mean over directions.", "The distance to the next band is the least at one k-point, among the states within 0.1 eV of the edge.", "Coordinates of k are in the reciprocal axes of the conventional cell.", "The remaining notes are on the crystal's structure and ground state.", "In our tests on five chlorides and bromides, the gap in r²SCAN with a U was up to 1.5 eV too narrow. We have tested no fluoride, whose gap may be several eV too narrow."], "values": {"electron_mass_mₑ": 0.87, "electron_masses_by_direction_mₑ": {"along a": 0.6, "normal to the ab plane": 1.1, "along b": 1.2}, "electron_density_of_states_mass_mₑ": 0.88, "effective_density_of_conduction_states_at_300_K_per_cm3": 2.1e+19, "conduction_bottom_at": "zone-boundary point k = (1, 0, −0.5)", "distance_to_the_next_conduction_band_eV": 0.59, "hole_mass_mₑ": 1.6, "hole_masses_by_direction_mₑ": {"along c": 0.72, "along b": 2.3, "normal to the bc plane": 32}, "hole_density_of_states_mass_mₑ": 4.5, "effective_density_of_valence_states_at_300_K_per_cm3": 2.4e+20, "valence_top_at": "zone-boundary point k = (0.5, 0.5, −0.5)", "distance_to_the_next_valence_band_eV": 2.4}, "structure": {"cell": {"a": 10.619, "b": 4.841, "c": 6.518, "beta": 93.16}, "sites": [["In", "4i", 0.1239, 0, 0.4779], ["Ti", "2a", 0, 0, 0], ["F", "4i", 0.1389, 0, 0.8278], ["F", "4i", 0.3133, 0, 0.4585], ["F", "8j", 0.0833, 0.2499, 0.1786]], "relaxed_in": "r²SCAN+U+rVV10 (U = 1.4 eV on Ti)", "starting_structure": "a calculated one from the Alexandria database"}, "ground_state": {"method": "r²SCAN+U+rVV10", "program": "dft", "energy_above_hull_meV_per_atom": 131, "magnetic_order": "none"}, "run_times": {"this_property": ["r²SCAN+U+rVV10 single point with band energies, 6 runs (11 atoms, 240 k-points): from 5 s (bands at 1 k-point) to 26 s (bands at 266 k-points) on 16 vCPUs, summing to 71 s.", "BoltzTraP2, band interpolation and Boltzmann transport (11 atoms, 2 bands, 607 irreducible k-points): 7 s on 4 vCPUs (Intel Xeon).", "Together these used 19 vCPU-minutes."]}}